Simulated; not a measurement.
{"formula": "Na5LiCl6", "space_group": "C2/m", "property": "band gap", "method": {"name": "HSE06, without phonons or spin–orbit coupling, but for the values that name the coupling", "program": "dft"}, "structure": {"cell": {"a": 6.779, "b": 11.748, "c": 6.774, "beta": 109.46}, "sites": [["Na", "2a", 0, 0, 0], ["Na", "4g", 0, 0.3323, 0], ["Na", "4h", 0, 0.1665, 0.5], ["Li", "2d", 0, 0.5, 0.5], ["Cl", "4i", 0.2597, 0, 0.7406], ["Cl", "8j", 0.2429, 0.3386, 0.7446]], "relaxed_in": "r²SCAN", "starting_structure": "a calculated one from the Alexandria database"}, "values": {"band_gap_eV": 6.66, "gap_type": "direct", "valence_top_at": "Γ", "conduction_bottom_at": "Γ", "least_direct_gap_eV": 6.66, "band_gap_with_spin_orbit_eV": 6.62}, "ground_state": {"method": "r²SCAN", "program": "dft", "energy_above_hull_meV_per_atom": 10, "band_gap_eV": 6.09, "magnetic_order": "none"}, "notes_on_the_results": {"notes": ["The gap with spin–orbit coupling is HSE06's, less the 0.04 eV that the coupling takes from the gap in r²SCAN on this structure."], "on_the_method": {"known_error": "In our tests on 19 halides to which it gave over 6 eV, HSE06 was 2 eV narrower than the measured gap on average."}}, "run_times": {"this_property": ["HSE06 single point with band energies (12 atoms, 3×3×3 k-mesh, bands at 5 k-points): 18 s on 16 vCPUs (Intel Xeon).", "r²SCAN+SOC single point with band energies (12 atoms, 36 k-points, with a search for the band edges over many further k-points): 11 s on 16 vCPUs (Intel Xeon).", "Together these used 7.7 vCPU-minutes.", "Of these, the runs added for a study of the band edges with spin–orbit coupling (methods run: r²SCAN+SOC) used 2.9 vCPU-minutes.", "A calculation may also rest on runs that weren't added for it."]}}